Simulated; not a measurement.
{"formula": "PrGeBO5", "space_group": "P3_1", "property": "effective masses", "method": {"name": "r²SCAN without spin–orbit coupling or phonons, as the bare bands' conductivity masses, averaged over each edge's carriers at 300 K", "program": "Our DFT code and BoltzTraP2 26.3.1"}, "notes": ["A carrier's mass is the harmonic mean over directions.", "The distance to the next band is the least at one k-point, among the states within 0.1 eV of the edge.", "Real 4f levels, which are left out, can lie within the gap, and then take the place of a band edge.", "Values are capped at 50 mₑ. A heavier mass is only rough, and the interpolation's noise can make it far too light.", "The remaining notes are on the crystal's structure and ground state.", "Pr is calculated as trivalent, with its 4f electrons held in the core, so their moment and levels are left out. Its PAW file is pslibrary's, regenerated with an added f projector that was set by agreement with VASP.", "Pr's filled 4f level can really lie above the anions' bands, and narrow the gap greatly.", "The gap in r²SCAN is usually too narrow, unless a real 4f level lies inside it."], "caution": "Some of these results are doubtful; see the notes after them.", "values": {"electron_mass_mₑ": 0.54, "electron_masses_by_direction_mₑ": {"in the ab plane": 0.52, "along c": 0.59}, "electron_density_of_states_mass_mₑ": 0.53, "effective_density_of_conduction_states_at_300_K_per_cm3": 9.6e+18, "conduction_bottom_at": "Γ", "distance_to_the_next_conduction_band_eV": 1.03, "hole_mass_mₑ": 3.2, "hole_masses_by_direction_mₑ": {"in the ab plane": "over 50", "along c": 1.1}, "hole_density_of_states_mass_mₑ": 5.1, "effective_density_of_valence_states_at_300_K_per_cm3": 2.9e+20, "valence_top_at": "Γ", "distance_to_the_next_valence_band_eV": 0.03}, "structure": {"cell": {"a": 12.109, "c": 6.788}, "sites": [["Pr", "3a", 0.0564, 0.5278, 0], ["Pr", "3a", 0.138, 0.8616, 0.3368], ["Pr", "3a", 0.39, 0.1962, 0.9975], ["Ge", "3a", 0.0545, 0.5256, 0.4991], ["Ge", "3a", 0.1388, 0.2791, 0.1716], ["Ge", "3a", 0.3874, 0.1928, 0.4976], ["B", "3a", 0.0723, 0.044, 0.9727], ["B", "3a", 0.2891, 0.5939, 0.7019], ["B", "3a", 0.622, 0.3613, 0.2953], ["O", "3a", 0.0066, 0.9696, 0.4366], ["O", "3a", 0.0109, 0.8298, 0.6801], ["O", "3a", 0.0172, 0.1702, 0.3331], ["O", "3a", 0.0939, 0.3502, 0.9937], ["O", "3a", 0.1151, 0.7495, 0.0149], ["O", "3a", 0.1521, 0.4959, 0.6614], ["O", "3a", 0.1631, 0.6487, 0.3392], ["O", "3a", 0.2959, 0.6336, 0.9062], ["O", "3a", 0.3073, 0.2266, 0.6743], ["O", "3a", 0.3094, 0.0789, 0.3192], ["O", "3a", 0.4324, 0.4127, 0.0086], ["O", "3a", 0.4436, 0.0298, 0.9877], ["O", "3a", 0.4849, 0.3208, 0.3364], ["O", "3a", 0.4967, 0.1787, 0.6564], ["O", "3a", 0.6295, 0.3277, 0.0918]], "relaxed_in": "r²SCAN", "starting_structure": "a calculated one from the Materials Project"}, "ground_state": {"method": "r²SCAN", "program": "our DFT code", "energy_above_hull_meV_per_atom": 0, "magnetic_order_without_4f_moments": "none"}, "notes_on_the_results": {"notes": ["Holes, whose edge lies at Γ: 62 mₑ in the ab plane and 1.12 along c, with a harmonic mean of 3.23. Their density-of-states mass, with all bands and valleys, is 5.07 mₑ. At the edge's own wavevector, the next band lies 0.04 eV lower. Among the states within 0.1 eV of the edge, that vertical distance falls to about 0.03 eV."], "on_the_method": {"known_error": "We have no test on bands as narrow as its holes', whose masses depend strongly on the functional, and whose real carriers often hop as small polarons."}}, "run_times": {"this_property": ["Our DFT code, r²SCAN single point with band energies, 5 runs (72 atoms, 16 k-points): from 57 s (bands at 16 k-points) to 11 min (bands at 320 k-points) on 16 vCPUs (Intel Xeon), summing to 27 min.", "BoltzTraP2, band interpolation and Boltzmann transport (72 atoms, 7 bands, 232 irreducible k-points): 4 s on 4 vCPUs (AMD EPYC).", "Together these used 7.3 vCPU-hours."]}}